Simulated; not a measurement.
{"formula": "ZrTi12Sn3", "space_group": "Pmmm", "property": "Mössbauer parameters", "of": {"nucleus": "119Sn"}, "method": {"name": "r²SCAN", "program": "dft", "known_error": "In our tests its isomer shifts missed 27 measured ones by 0.12 mm/s on average, and its splittings were typically a quarter off, and too large for tin(II)."}, "notes": ["The parameters are for atoms at rest. Velocities are for the γ ray of 23.87 keV. The splitting has the sign of eQVzz, for the excited level's tabulated quadrupole moment Q of −132 mb (Stone, IAEA, INDC(NDS)-0833, 2021). A site's number counts its element's sites in the structure's order.", "The hyperfine field rests on the calculated magnetic order, leaves out its orbital and dipolar parts, and isn't given as a value. At Sb in Pd₂MnSb it was 15% too large (Phys. Rev. C 13, OSTI 7362589).", "The isomer shift is against CaSnO₃ or SnO₂, from the density at the nucleus by a straight line that is fitted to the measured shifts of 27 sites. How well it ranks similar crystals hasn't been tested.", "Spin–orbit coupling is left out, which can move the gradients at and beside Sn. In our tests it moved some heavy elements' by next to nothing, and Bi's in Bi₂Se₃ by over half.", "The gradients are those of the magnetic state, whose order, uneven filling of the orbitals or slight distortion can give a site a gradient or an asymmetry that the structure's symmetry forbids.", "The remaining notes are on the crystal's structure and ground state.", "r²SCAN can give a metal moments that are too large, or that the real one lacks, and can choose the wrong order."], "caution": "The crystal's structure or ground state is in some doubt; see the notes after the results.", "values": {"sites": {"Sn1": {"isomer_shift_mm_per_s": 1.5, "quadrupole_splitting_mm_per_s": -0.07, "Vzz_1e21_V_per_m2": 0.79, "asymmetry": 0.77, "Vzz_axis": "along c", "contact_hyperfine_field_T": null}, "Sn2": {"isomer_shift_mm_per_s": 1.52, "quadrupole_splitting_mm_per_s": 0.1, "Vzz_1e21_V_per_m2": -1.15, "asymmetry": 0.62, "Vzz_axis": "along c", "contact_hyperfine_field_T": null}}, "mean_isomer_shift_mm_per_s": 1.51}, "structure": {"cell": {"a": 5.294, "b": 5.297, "c": 10.458}, "sites": [["Zr", "1a", 0, 0, 0], ["Ti", "2k", 0.2522, 0.5, 0], ["Ti", "2l", 0.2471, 0.5, 0.5], ["Ti", "2s", 0.5, 0, 0.1317], ["Ti", "2s", 0.5, 0, 0.3773], ["Ti", "4u", 0, 0.2569, 0.2467], ["Sn", "1c", 0, 0, 0.5], ["Sn", "2t", 0.5, 0.5, 0.2533]], "relaxed_in": "r²SCAN", "starting_structure": "a calculated one from the Alexandria database"}, "ground_state": {"method": "r²SCAN", "program": "dft", "energy_above_hull_meV_per_atom": 69, "magnetic_order": "antiferromagnetic", "kind_of_order_is_decided_in_this_method": false}, "notes_on_the_results": {"notes": ["At Sn1 the calculation gives a contact hyperfine field of zero.", "At Sn2 the calculation gives a contact hyperfine field of size 28.2 T.", "By Löwdin's projections, Sn1's valence shell holds 1.38 s and 3.51 p electrons, of which the p orbital along the axis of Vzz holds 1.18 electrons, and the two across it 1.16 each on average; Sn2's valence shell holds 1.37 s and 3.50 p electrons, of which the p orbital along the axis of Vzz holds 1.18 electrons, and the two across it 1.16 each on average. These counts move charge from anions to cations, so they compare only between sites with like neighbours, and to about 0.03 electron. In our tests an imbalance of under 0.2 electron followed the gradient poorly. In a few test crystals an s electron was worth about +3.6 mm/s of shift, and a p electron −0.4.", "The remaining notes are on the crystal's structure and ground state.", "The magnetic order is undecided, since the lowest states are too close to rank with confidence."]}, "run_times": {"this_property": ["r²SCAN single point with electric field gradients, 2 runs (32 atoms, spin-polarised): 2.0 min (196 k-points) and 4.6 min (98 k-points) on 16 vCPUs (Intel Xeon).", "r²SCAN single point (32 atoms, 160 k-points, spin-polarised): 4.8 min on 16 vCPUs (Intel Xeon).", "Together these used 3.1 vCPU-hours."]}}